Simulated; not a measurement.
{"material": "amorphous SiO₂/largely crystalline HfO₂ with an oxide layer of 50% Ge and 50% Nb", "family": "dipole layers between amorphous silica and largely crystalline hafnia", "design": {"dopant": "Nb", "codopant": "Ge", "share": 50}, "added_cations_1e14_per_cm2": {"Ge": 3.63, "Nb": 3.63}, "method": "Learned potentials made this structure. NEP89 quenched the two films, and PET-MAD relaxed them, and then, with every mass set to 25 u, melted the middle of the stack at 5000 K, held it at 3200 K for 4.5 ps, cooled it to 1400 K in 9 ps and then to 100 K, and relaxed it. r²SCAN at 500 eV (PAW, Γ point, dipole correction) then relaxed it for up to 12 steps, towards 0.12 eV/Å. Atoms tagged 0 stayed where the potentials put them, and those tagged 2 moved as one body. The undoped stacks' and crystalline oxides' values were calculated beforehand in the DFT code, with the same PAW files. A threshold shift is the vacuum step of a blank, which is the same stack with a layer of HfO₂, less this stack's.", "check_against_measurements": "This method missed its check: for six elements, differences between mean shifts were 0.32 V off, where 0.25 was allowed and predicting no change gives 0.44. That supports a large change's direction, and not its size. The other quantities are unchecked. No measured shift was compared for Ge. No measured shift was compared for Nb.", "limits": "There is no silicon channel, gate metal or fixed charge, and the layer was put at the interface by hand. The potentials have no explicit long-range electrostatics. PET-MAD's energies favour large dipoles more than r²SCAN's do, so it probably exaggerates differences between layers. The slab's free faces can set its gap. The melt's height is fixed by an assumed volume for each oxide, which the added thickness mostly repeats.", "note": "This is one small glass. Its step scatters from glass to glass by 0.6 to 1.2 V, depending on the layer, so only the mean of many is a prediction. A state's shares are as the DFT code divides it among the atoms, and another division would give other shares.", "zero_of_the_shifts": "The blank only adds HfO₂ to HfO₂, which should shift nothing, yet its vacuum step lies 0.26 ± 0.05 V from that of the stack with no layer, for an unknown cause. So the zero of these shifts is unsure by about that much, and those from the blank were mostly more negative than the measured ones. This layer's mean shift is negative from the blank and positive from the stack with no layer, so the calculation doesn't show which way it moves a threshold.", "threshold_shift_of_all_cells_V": {"mean": -0.135, "standard_error": 0.064, "cells": 125, "mean_from_the_stack_with_no_layer": 0.124}, "left_out_of_the_mean_because": "the gap was under 0.2 eV", "r2SCAN": {"vacuum_step_hafnia_less_silica_eV": -3.544, "slab_gap_eV": 0.028, "highest_filled_state_shares": {"Si": 0.04, "O": 0.96, "Hf": 0.0, "Ge": 0.0, "Nb": 0.0}, "lowest_empty_state_shares": {"Si": 0.0, "O": 0.29, "Hf": 0.07, "Ge": 0.0, "Nb": 0.64}, "threshold_shift_V": 2.001, "largest_force_left_eV_per_angstrom": 0.192, "dopants": {"Ge": {"effective_coordination_number": 3.96, "oxygen_bond_angstrom": 1.747, "share_of_its_oxygens_on_Si": 0.43, "share_of_its_oxygens_on_Hf": 0.36}, "Nb": {"effective_coordination_number": 4.51, "oxygen_bond_angstrom": 1.929, "share_of_its_oxygens_on_Si": 0.12, "share_of_its_oxygens_on_Hf": 0.71}}, "Si_O_Si_bridges": 43, "oxygens_on_one_Si": 10, "O_O_bonds": 0}, "structure_from_the_learned_potentials": {"cell_angstrom": [10.5, 10.5, 29.0], "elements": "Si O Si Si Si O O O O Si O O Si O O O O O Si O O Si O O Si Si O Si O Si O O O O Si O O Si O Si O O O Si Si O Si Si Si O Si O O O Si O O O O O O O O Si O O O O O Si O O Hf O Hf O O O O O O Hf O O O Hf Hf O Hf O O Hf Hf Hf O O Hf O Hf O O Hf Hf Hf O Hf O O O Hf O O Hf Hf Hf O O O O O O Hf O O Hf O O O O O O O O O O Hf O O Hf Hf O O O O O O O Ge Nb O O Ge O O O Nb O Ge Nb O Nb O O Ge O O O O O O", "tags": "00001001110001000001110011011001110110111000011011000011100110111100100022121212221221212222211121112112212222112212212112211122222111111211111111111111111111111111111111", "positions_angstrom": [[8.664, 9.329, 6.027], [10.185, 8.838, 5.966], [7.684, 6.596, 5.88], [7.259, 2.282, 8.306], [7.557, 9.617, 12.938], [2.057, 10.131, 5.948], [5.978, 1.662, 7.512], [2.196, 6.012, 11.101], [4.172, 7.589, 11.724], [2.626, 2.259, 8.948], [9.453, 3.037, 5.033], [3.985, 9.291, 7.423], [4.941, 5.082, 6.053], [9.972, 0.178, 10.018], [10.035, 4.465, 7.282], [1.264, 8.725, 8.012], [8.048, 9.364, 7.547], [1.68, 3.224, 8.079], [7.469, 8.053, 8.347], [3.83, 10.342, 12.013], [3.492, 7.384, 9.226], [1.265, 9.975, 13.635], [6.226, 5.941, 5.537], [8.746, 0.332, 5.417], [5.068, 4.319, 9.029], [3.648, 6.536, 10.592], [8.416, 2.32, 7.191], [8.366, 10.356, 10.124], [3.964, 3.127, 9.3], [5.539, 1.998, 5.966], [4.389, 0.881, 5.696], [10.1, 6.803, 11.691], [7.006, 6.791, 18.058], [7.643, 1.135, 9.41], [3.386, 0.126, 6.738], [1.73, 1.67, 10.195], [0.312, 5.061, 9.655], [2.026, 5.938, 5.901], [7.452, 10.492, 14.344], [4.779, 9.097, 11.594], [6.596, 3.642, 8.996], [6.88, 1.986, 5.044], [7.811, 8.13, 5.279], [4.512, 8.522, 8.724], [0.859, 4.606, 8.196], [10.172, 2.032, 11.916], [10.167, 3.232, 12.956], [1.22, 8.806, 6.39], [0.621, 5.655, 11.117], [8.026, 0.036, 11.714], [9.922, 4.499, 5.653], [8.8, 5.603, 5.258], [1.813, 5.718, 7.502], [5.887, 7.891, 8.206], [9.35, 6.996, 13.15], [8.789, 3.341, 13.82], [6.079, 9.07, 12.566], [4.932, 5.23, 7.657], [3.539, 5.602, 5.435], [1.072, 10.427, 12.104], [8.891, 1.893, 16.798], [0.9, 5.006, 5.137], [4.975, 9.412, 10.014], [0.505, 0.952, 10.989], [7.929, 8.755, 9.807], [8.645, 8.443, 13.173], [4.967, 3.49, 5.742], [1.839, 7.519, 5.648], [2.514, 0.312, 14.314], [8.409, 1.913, 5.62], [7.998, 6.759, 7.495], [3.024, 1.074, 7.981], [6.308, 5.21, 22.441], [7.419, 3.46, 22.15], [4.492, 7.214, 19.869], [10.141, 10.458, 21.953], [3.393, 3.056, 15.254], [7.75, 1.711, 23.964], [3.752, 7.499, 15.152], [4.941, 1.708, 23.916], [10.14, 3.453, 21.949], [3.643, 10.457, 23.54], [1.265, 5.082, 16.219], [2.171, 10.457, 22.148], [7.421, 10.462, 22.151], [10.026, 10.201, 19.875], [1.056, 1.707, 22.43], [3.875, 5.355, 16.844], [1.058, 8.707, 22.432], [2.499, 8.708, 23.962], [2.498, 1.71, 23.956], [8.895, 3.458, 23.538], [1.058, 5.206, 22.431], [4.488, 3.323, 19.792], [5.956, 1.844, 20.088], [1.733, 8.269, 16.303], [6.308, 8.712, 22.439], [8.736, 4.659, 16.249], [0.064, 6.972, 19.81], [8.271, 3.229, 19.1], [4.892, 10.46, 21.956], [1.933, 1.438, 18.299], [10.415, 3.43, 16.281], [8.895, 10.46, 23.539], [7.752, 5.209, 23.967], [10.086, 3.593, 19.88], [10.193, 1.708, 23.909], [4.942, 5.209, 23.915], [2.17, 6.957, 22.149], [6.305, 1.711, 22.44], [8.338, 9.481, 16.861], [9.069, 5.53, 19.409], [3.644, 6.957, 23.541], [3.641, 3.457, 23.54], [7.147, 1.687, 18.229], [10.138, 6.956, 21.949], [4.942, 8.707, 23.912], [3.669, 5.265, 19.598], [2.498, 5.207, 23.961], [5.968, 10.431, 18.307], [3.346, 1.632, 20.013], [8.898, 6.958, 23.54], [7.752, 8.714, 23.966], [0.53, 1.69, 20.087], [9.867, 0.169, 16.405], [0.992, 1.716, 16.516], [4.89, 6.958, 21.956], [10.193, 5.206, 23.906], [4.89, 3.458, 21.957], [2.17, 3.459, 22.144], [10.194, 8.703, 23.908], [6.252, 5.256, 20.261], [0.852, 8.722, 20.386], [6.084, 8.586, 20.212], [0.437, 10.386, 18.126], [7.344, 8.876, 18.455], [0.83, 5.12, 20.408], [7.42, 6.961, 22.156], [4.501, 10.424, 19.746], [4.936, 3.706, 16.248], [2.908, 2.622, 12.629], [8.265, 0.334, 19.24], [0.724, 3.157, 14.272], [3.276, 3.145, 18.034], [4.487, 7.89, 17.904], [1.534, 6.63, 18.469], [10.438, 6.74, 14.341], [2.451, 3.692, 13.958], [1.821, 7.007, 14.795], [6.256, 4.462, 15.022], [4.963, 9.849, 15.698], [5.987, 0.604, 15.077], [3.222, 10.46, 17.97], [2.523, 5.415, 13.867], [1.728, 8.402, 13.547], [2.353, 5.062, 17.84], [5.196, 1.495, 13.802], [3.62, 1.093, 13.183], [3.64, 8.755, 16.511], [0.697, 3.647, 18.195], [7.326, 5.126, 18.765], [10.495, 10.22, 14.588], [3.472, 8.771, 20.235], [7.936, 4.687, 14.671], [5.943, 3.698, 18.137], [4.742, 5.351, 10.278], [9.052, 8.355, 19.427], [8.134, 5.942, 13.482], [0.314, 4.484, 12.204], [6.102, 1.84, 16.354]]}, "structure_after_r2SCAN": {"cell_angstrom": [10.5, 10.5, 29.0], "elements": "Si O Si Si Si O O O O Si O O Si O O O O O Si O O Si O O Si Si O Si O Si O O O O Si O O Si O Si O O O Si Si O Si Si Si O Si O O O Si O O O O O O O O Si O O O O O Si O O Hf O Hf O O O O O O Hf O O O Hf Hf O Hf O O Hf Hf Hf O O Hf O Hf O O Hf Hf Hf O Hf O O O Hf O O Hf Hf Hf O O O O O O Hf O O Hf O O O O O O O O O O Hf O O Hf Hf O O O O O O O Ge Nb O O Ge O O O Nb O Ge Nb O Nb O O Ge O O O O O O", "tags": "00001001110001000001110011011001110110111000011011000011100110111100100022121212221221212222211121112112212222112212212112211122222111111211111111111111111111111111111111", "positions_angstrom": [[8.664, 9.329, 6.027], [10.185, 8.838, 5.966], [7.684, 6.596, 5.88], [7.259, 2.282, 8.306], [7.828, 9.372, 12.811], [2.057, 10.131, 5.948], [5.978, 1.662, 7.512], [2.411, 5.817, 11.103], [4.306, 7.552, 11.714], [2.671, 2.285, 8.916], [9.453, 3.037, 5.033], [3.985, 9.291, 7.423], [4.941, 5.082, 6.053], [10.063, 0.172, 9.892], [10.035, 4.465, 7.282], [1.264, 8.725, 8.012], [8.048, 9.364, 7.547], [1.68, 3.224, 8.079], [7.469, 8.053, 8.347], [4.32, 10.371, 12.1], [3.524, 7.371, 9.258], [1.651, 9.907, 13.346], [6.226, 5.941, 5.537], [8.746, 0.332, 5.417], [5.123, 4.325, 9.008], [3.785, 6.495, 10.579], [8.416, 2.32, 7.191], [8.462, 10.332, 10.05], [3.996, 3.163, 9.275], [5.539, 1.998, 5.966], [4.389, 0.881, 5.696], [10.441, 6.548, 11.924], [7.692, 6.309, 18.083], [7.681, 1.132, 9.423], [3.386, 0.126, 6.738], [1.846, 1.682, 10.2], [0.381, 5.014, 9.694], [2.026, 5.938, 5.901], [7.75, 10.134, 14.27], [5.016, 9.014, 11.557], [6.637, 3.64, 8.998], [6.88, 1.986, 5.044], [7.811, 8.13, 5.279], [4.512, 8.522, 8.724], [0.859, 4.606, 8.196], [10.469, 1.676, 12.046], [10.523, 2.943, 12.988], [1.22, 8.806, 6.39], [0.85, 5.437, 11.166], [8.249, -0.078, 11.68], [9.922, 4.499, 5.653], [8.8, 5.603, 5.258], [1.813, 5.718, 7.502], [5.887, 7.891, 8.206], [9.7, 6.846, 13.346], [9.166, 3.048, 13.863], [6.366, 8.81, 12.432], [4.932, 5.23, 7.657], [3.539, 5.602, 5.435], [1.37, 10.099, 11.778], [9.665, 1.23, 16.79], [0.9, 5.006, 5.137], [5.022, 9.405, 9.993], [0.692, 0.771, 10.871], [7.975, 8.732, 9.795], [8.87, 8.183, 13.07], [4.967, 3.49, 5.742], [1.839, 7.519, 5.648], [2.686, 0.463, 14.029], [8.409, 1.913, 5.62], [7.998, 6.759, 7.495], [3.024, 1.074, 7.981], [7.149, 4.67, 22.381], [8.261, 2.92, 22.09], [5.375, 6.666, 19.784], [10.982, 9.918, 21.893], [3.786, 3.012, 15.193], [8.592, 1.171, 23.904], [3.988, 7.015, 15.418], [5.783, 1.168, 23.856], [10.981, 2.913, 21.888], [4.485, 9.917, 23.479], [1.833, 4.467, 16.343], [3.013, 9.917, 22.087], [8.263, 9.922, 22.091], [10.795, 9.657, 19.847], [1.898, 1.167, 22.37], [4.584, 4.889, 16.895], [1.899, 8.167, 22.372], [3.341, 8.168, 23.902], [3.34, 1.17, 23.896], [9.737, 2.918, 23.477], [1.899, 4.666, 22.371], [5.354, 2.888, 19.726], [6.777, 1.268, 20.046], [2.138, 8.446, 16.164], [7.15, 8.172, 22.379], [9.274, 4.107, 16.467], [0.86, 6.446, 19.739], [9.049, 2.672, 19.044], [5.733, 9.92, 21.896], [2.656, 1.028, 18.393], [11.065, 2.769, 16.343], [9.736, 9.92, 23.479], [8.594, 4.669, 23.906], [10.818, 3.111, 19.86], [11.035, 1.168, 23.849], [5.784, 4.669, 23.855], [3.012, 6.417, 22.088], [7.147, 1.171, 22.38], [9.246, 8.87, 16.812], [9.89, 4.986, 19.307], [4.486, 6.417, 23.48], [4.483, 2.917, 23.479], [7.94, 1.144, 18.162], [10.98, 6.416, 21.889], [5.783, 8.167, 23.852], [4.45, 4.759, 19.606], [3.34, 4.667, 23.901], [6.745, 9.868, 18.196], [4.18, 1.148, 19.958], [9.739, 6.418, 23.48], [8.593, 8.174, 23.906], [1.346, 1.175, 20.142], [10.81, -0.515, 16.324], [1.768, 1.189, 16.477], [5.732, 6.418, 21.896], [11.035, 4.666, 23.846], [5.732, 2.918, 21.897], [3.012, 2.919, 22.084], [11.035, 8.163, 23.848], [7.046, 4.615, 20.194], [1.656, 8.19, 20.338], [6.94, 8.085, 20.172], [1.249, 9.97, 18.192], [8.173, 8.361, 18.388], [1.658, 4.605, 20.326], [8.261, 6.421, 22.096], [5.338, 9.911, 19.721], [5.455, 3.126, 16.212], [3.449, 2.727, 12.58], [9.019, -0.239, 19.204], [1.138, 2.911, 14.261], [4.067, 2.639, 17.953], [5.155, 7.49, 17.874], [2.32, 6.241, 18.352], [10.813, 6.942, 14.547], [2.797, 3.647, 13.946], [2.241, 7.068, 14.634], [6.795, 4.071, 15.172], [5.246, 9.457, 15.546], [6.362, 0.219, 15.077], [3.932, 9.955, 18.024], [2.61, 5.358, 13.801], [2.359, 8.402, 13.393], [3.039, 4.58, 17.786], [5.503, 1.411, 14.113], [4.028, 1.167, 13.177], [4.141, 8.442, 16.672], [1.468, 2.964, 18.245], [8.122, 4.576, 18.574], [10.898, 9.949, 14.35], [4.358, 8.219, 20.24], [8.469, 4.318, 14.886], [6.687, 3.164, 18.072], [4.914, 5.36, 10.264], [9.86, 7.818, 19.385], [8.656, 5.724, 13.883], [0.624, 4.16, 12.153], [6.679, 1.314, 16.409]]}, "run_times": ["melt and quench of 2 cells with the learned potential PET-MAD, 64 runs (170 atoms): 2,487 to 5,472 s each on 4 vCPUs (AMD EPYC, Intel Xeon).", "r²SCAN relaxation, 128 runs (170 atoms): 121 to 1,749 s each on 16 vCPUs (AMD EPYC, Intel Xeon).", "HSE06 single point, 4 runs (170 atoms): 461 to 986 s each on 16 vCPUs (AMD EPYC, Intel Xeon)."]}